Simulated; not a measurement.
{"formula": "Ac2MgHfO6", "space_group": "P2_1/c", "property": "relaxed structure and formation energy", "method": {"name": "r²SCAN", "program": "dft", "known_error": "On oxides and halides in our tests, it missed measured formation enthalpies by 0.07 eV per atom and volumes by 1% on average."}, "notes": ["A learned potential took the relaxation's first steps, and DFT finished it. No distortion of lower symmetry was looked for, except any that an order of spins or orbitals brings, so the crystal may be unstable against one.", "The values with spin–orbit coupling rest on a further run, with no atom moved. All the others leave it out.", "The hull is built from a list of measured and predicted phases of these elements, in the same method. Most of those were relaxed by a learned potential and then loosely by DFT, which in a few left the potential's cell as it was.", "In our tests the cohesive energies of 22 transition metals missed by 0.4 eV per atom on average, and a compound carries its elements' errors in proportion.", "A label such as O1 counts that element's sites, in the structure's order.", "Through its 6 O, Mg shares faces with 2 Ac, edges with 6 Ac, and corners with 6 Hf. Through its 9 O, Ac shares faces with 1 Mg and 1 Hf, edges with 3 Mg, 6 Ac and 3 Hf, and corners with 6 Ac. Through its 6 O, Hf shares faces with 2 Ac, edges with 6 Ac, and corners with 6 Mg.", "The formation energy is relative to hcp Mg, fcc Ac, hcp Hf and O₂ molecules.", "Our list of phases has no other structure of this formula, so none was compared.", "Actinium has no stable isotope, so this crystal is radioactive.", "The gap in r²SCAN is typically 20 to 30% too narrow, by our tests.", "With spin–orbit coupling a gap in r²SCAN is usually too narrow, so it needn't be nearer the real one than the gap without."], "values": {"formation_energy_eV_per_atom": -3.626, "energy_above_hull_meV_per_atom": 0, "cohesive_energy_eV_per_atom": 6.84, "band_gap_eV": 5.44, "gap_is_direct": true, "least_direct_gap_eV": 5.44, "density_g_per_cm3": 9.12, "volume_Å3_per_atom": 13.71, "magnetic_order": "none", "formation_energy_with_spin_orbit_eV_per_atom": -3.622, "band_gap_with_spin_orbit_eV": 5.33, "least_direct_gap_with_spin_orbit_eV": 5.33, "dimensions_of_bonding": 3, "is_polar": false, "nearest_neighbours_Å": {"Hf–O": 2.08, "Mg–O": 2.1, "Ac–O": 2.51}, "neighbours": {"Mg": "6 O (4 at 2.10 and 2 at 2.11 Å) [MgO₆ octahedron]", "Ac": "9 O at 2.51 to 3.18 Å [2 more O at 3.30 to 3.40 Å]", "Hf": "6 O at 2.08 Å [HfO₆ octahedron]", "O1": "1 Hf at 2.08 Å, 1 Mg at 2.10 Å and 3 Ac (1 at 2.55, 1 at 2.77 and 1 at 2.92 Å)", "O2": "1 Hf at 2.08 Å, 1 Mg at 2.10 Å and 3 Ac (1 at 2.55, 1 at 2.76 and 1 at 2.94 Å)", "O3": "1 Hf at 2.08 Å, 1 Mg at 2.11 Å and 3 Ac (1 at 2.51, 1 at 2.69 and 1 at 3.18 Å)"}, "shortest_distances_of_other_pairs_Å": {"Mg–Ac": 3.42, "Ac–Hf": 3.43}, "lowest_mixture_of_other_formulas": [{"formula": "Ac2Hf2O7", "space_group": "Fd-3m", "share_of_atoms": 0.55, "formation_energy_eV_per_atom": -3.814, "structure_is_by_analogy": true}, {"formula": "Ac2O3", "space_group": "P-3m1", "share_of_atoms": 0.25, "formation_energy_eV_per_atom": -3.6, "structure_is_from": "the Materials Project"}, {"formula": "MgO", "space_group": "Fm-3m", "share_of_atoms": 0.2, "formation_energy_eV_per_atom": -2.973, "structure_is_from": "the Materials Project"}], "energy_above_that_mixture_meV_per_atom": -34}, "structure": {"cell": {"a": 5.788, "b": 5.794, "c": 10.011, "beta": 125.23}, "sites": [["Mg", "2a", 0, 0, 0], ["Ac", "4e", 0.243, 0.0264, 0.7492], ["Hf", "2d", 0.5, 0, 0.5], ["O", "4e", 0.1815, 0.2176, 0.4607], ["O", "4e", 0.2416, 0.7202, 0.4593], ["O", "4e", 0.3264, 0.0162, 0.2516]], "relaxed_in": "r²SCAN", "before_relaxation": {"source": "a calculated one from the Alexandria database", "space_group": "P2_1/c", "cell": {"a": 5.817, "b": 5.841, "c": 10.069, "beta": 125.2}, "sites": [["Mg", "2a", 0, 0, 0], ["Ac", "4e", 0.2418, 0.0311, 0.7492], ["Hf", "2d", 0.5, 0, 0.5], ["O", "4e", 0.1772, 0.2135, 0.4585], ["O", "4e", 0.2429, 0.7181, 0.4565], ["O", "4e", 0.3319, 0.0204, 0.2526]]}}, "notes_on_the_results": {"notes": ["The relaxed crystal is itself among the listed phases, one from Alexandria.", "No moments survive from a start with parallel spins.", "The band gap is direct, at Γ."]}, "run_times": {"relaxation_and_ground_state": ["The learned potential PET-MAD, first guess at the structure, which DFT may not use (20 atoms): 14 s on 4 vCPUs (Intel Xeon).", "r²SCAN single point, 2 runs (20 atoms): 17 s (24 k-points) and 84 s (36 k-points, spin-polarised) on 4 vCPUs (Intel Xeon).", "r²SCAN single point (20 atoms, 150 k-points): 15 s on 16 vCPUs (Intel Xeon).", "r²SCAN relaxation (20 atoms, 36 k-points, 8 steps): 79 s on 16 vCPUs (Intel Xeon).", "r²SCAN single point with band energies (20 atoms, 36 k-points, bands at 96 k-points): 22 s on 16 vCPUs (Intel Xeon).", "r²SCAN single point with band energies (20 atoms, 36 k-points, bands at 20 k-points): 37 s on 4 vCPUs (Intel Xeon).", "r²SCAN+SOC single point with band energies, 2 runs (20 atoms, 24 k-points): 87 s (bands at 11 k-points) and 11 min (with a search for the band edges over many further k-points) on 16 vCPUs (Intel Xeon).", "Together these used 4.1 vCPU-hours."]}}